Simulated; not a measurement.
{"formula": "Cs2NiIrO6", "space_group": "P-3m1", "property": "refractive index and optical absorption", "method": {"name": "r²SCAN+U by independent particles, moved to HSE06's gap, without excitons, local fields, phonons or spin–orbit coupling", "program": "dft", "known_error": "In our test on pyrite, in which so large a shift was set by d levels, this method put the edge of absorption over 1 eV too high."}, "notes": ["Spin–orbit coupling, which is left out, may change the gap and this spectrum.", "The onsets share the error of HSE06's gap. In our one test on a magnet of a 4d or 5d metal HSE06's gap was about 2 eV wider than the measured one, and in 44 magnetic insulators of 3d metals it missed by 0.7 eV on average.", "The remaining notes are on the crystal's structure and ground state.", "With spin–orbit coupling a gap in r²SCAN+U is usually too narrow, so it needn't be nearer the real one than the gap without.", "The magnetic orders were compared without spin–orbit coupling, which is strong on Ir, and can change which is lowest.", "r²SCAN+U can choose the wrong magnetic order, or give one to a crystal that really has none."], "caution": "Some of these results are doubtful; see the notes after them.", "structure": {"cell": {"a": 6.36, "c": 5.03}, "sites": [["Cs", "2d", "1/3", "2/3", 0.2257], ["Ni", "1a", 0, 0, 0], ["Ir", "1b", 0, 0, 0.5], ["O", "6i", 0.1308, 0.8692, 0.7561]], "relaxed_in": "r²SCAN+U (U = 2.4 eV on Ni)", "starting_structure": "a calculated one from the Alexandria database"}, "values": {"refractive_index_at_long_wavelengths": 2.27, "electronic_permittivity": 5.15, "refractive_index_at_589_nm": 2.62, "refractive_index_at_589_nm_by_polarisation": {"across c": 2.36, "along c": 3.09}, "birefringence_at_long_wavelengths": 0.537, "birefringence_at_589_nm": 0.775, "abbe_number": null, "onset_of_direct_absorption_at_1_per_μm_eV": 2.23, "onset_above_band_gap_eV": 0.08, "onset_of_direct_absorption_at_10_per_μm_eV": 2.3, "direct_absorption_at_589_nm_per_μm": 0, "efficiency_of_an_ideal_solar_cell_0.5_μm_thick_by_direct_absorption_percent": 16.6}, "ground_state": {"method": "r²SCAN+U", "program": "dft", "energy_above_hull_meV_per_atom": 66, "magnetic_order": "antiferromagnetic"}, "notes_on_the_results": {"notes": ["The shift to HSE06's gap, of 1.16 eV, is probably set by d or f levels. It would then be false for the other transitions, and this spectrum far from the real one.", "Every transition is moved up by 1.16 eV, which makes the least direct gap 2.20 eV, as in HSE06. The band gap in HSE06 is 2.16 eV, and without phonons nothing is absorbed between the two.", "The transition across r²SCAN+U's least direct gap is forbidden or nearly so: its Kane energy 2|p|²/m is under 0.01 eV. The first transition at that point whose mean Kane energy is 1 eV or more lies 1.85 eV higher.", "The polarisations' onsets lie close together: their spread, from where one reaches 1 per μm to where all do, is 0.04 eV.", "Up to 9 eV, the mean ε₂, smoothed by 0.1 eV, has 7 peaks, of which the lowest in energy and the most prominent are 5.0 at 2.9 eV, 5.7 at 3.2 eV, 12 at 4.2 eV and 6.4 at 7.4 eV.", "The mean index rises by 0.4984 from 656 to 486 nm, for an Abbe number of 3.3, which doesn't count, since the crystal absorbs at or near those wavelengths.", "Sunlight (AM1.5G) offers 11.4 mA/cm² above the band gap of 2.16 eV, of which a film 500 nm thick on a mirror, with no reflection at its front, absorbs 9.7. With only the radiative loss of a perfect absorber with that gap, a film's efficiency would be 16.6%. That is as uncertain as the absorption near the edge.", "The shift exceeds the gap that it corrects, so the strength of the absorption near the edge is uncertain. Where that absorption is strong, the index is uncertain too, even at long wavelengths. In a magnet one shift for all transitions is crude, and those within an ion's own shell, which colour many such crystals, are missing. If p, d or f levels of Ir form a band edge, spin–orbit coupling mixes them, which can brighten a weak or forbidden transition, though not one that parity forbids.", "The order of its spins splits polarisations that the given structure makes alike, so the spread of the onsets is unsure, and the birefringence may owe something to that order.", "HSE06 can hold up moments and open a false gap in a compound of a 4d or 5d metal that is really a metal, as many ruthenates and molybdates are.", "If this gap lies between the filled and the empty d levels of Ni, HSE06 may overstate it, since in pyrite it sets such levels over 1 eV farther apart than GW does (Zhang and Jiang, 2021, Front. Chem. 9, 747972). The onsets would then be too high, and the index too low.", "The remaining notes are on the crystal's structure and ground state.", "The crystal has moments on Ir, which has no U, and in our tests on such compounds the gap in r²SCAN+U was typically a third of HSE06's."]}, "run_times": {"this_property": ["HSE06 single point with band energies (20 atoms, 24 k-points, bands at 4 k-points, spin-polarised): 86 s on 16 vCPUs (Intel Xeon).", "r²SCAN+U single point with independent-particle optics (20 atoms, 135 k-points, 180 bands, k·p interpolation between the k-points, spin-polarised): 3.1 min on 16 vCPUs (Intel Xeon).", "r²SCAN+U single point with independent-particle optics (20 atoms, 135 k-points, 1 k-point for the optics, 48 empty bands, spin-polarised): 42 s on 16 vCPUs (Intel Xeon).", "Together these used 83 vCPU-minutes."]}}